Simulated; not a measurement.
{"formula": "PbTeO3", "space_group": "P4_1", "property": "lattice thermal conductivity", "of": {"temperature_K": 300}, "method": {"name": "the phonons' Boltzmann equation with three-phonon, four-phonon and isotope scattering, and wave-like tunnelling between branches, on forces from r²SCAN", "program": "The DFT code, phono3py 4.13 and FourPhonon 1.3, with our own scripts for the force constants", "known_error": "In our test of r²SCAN near 300 K on 7 crystals with such strongly damped phonons, it was typically a factor of 1.4 from the measured value, and mostly too low."}, "notes": ["The crystal is taken as perfectly ordered, and any mixing of its elements on one kind of site, as in a solid solution, would usually lower the conductivity, and greatly if their masses differ widely.", "The conductivity is a mean over directions, for the perfect lattice as it is at 0 K, whether or not that survives to this temperature.", "The force constants were fitted to the forces in 70 randomly displaced supercells, with Born charges found by perturbation theory with r²SCAN.", "The strongest bonds set the cubic forces' share, which says little of a loosely held atom.", "The carriers' medians are weighted by the heat that each mode carries, and that of the free path needn't be the product of the other two. These medians follow whichever modes still carry the heat, so more scattering can raise them.", "Branches are counted from the lowest at each wavevector.", "The phonons' mesh has 405 wavevectors, and a listed mode's share of the heat is that of all its equivalent wavevectors together. The modes nearest Γ also stand for the longer waves that the mesh misses, so their shares, and those of the lowest frequencies, depend on the mesh. The four-phonon rates are sampled at random, so the lifetime and share of a mode that is scattered mostly that way can be far off.", "Tunnelling between branches is in the conductivity, and is left out of the shares of the heat and of the medians.", "Wavevectors q are in the reciprocal axes of the conventional cell.", "The vibrations are calculated without spin–orbit coupling, which can shift them with such heavy atoms.", "The remaining notes are on the crystal's structure and ground state.", "The gap in r²SCAN is typically 20 to 30% too narrow, by our tests.", "With spin–orbit coupling a gap in r²SCAN is usually too narrow, so it needn't be nearer the real one than the gap without."], "caution": "Some of these results are doubtful; see the notes after them.", "structure": {"cell": {"a": 5.363, "c": 11.998}, "sites": [["Pb", "4a", 0.2442, 0.2441, 0], ["Te", "4a", 0.2497, 0.2562, 0.4913], ["O", "4a", 0.018, 0.6143, 0.3387], ["O", "4a", 0.0634, 0.8801, 0.9521], ["O", "4a", 0.1215, 0.4773, 0.5976]], "relaxed_in": "r²SCAN", "starting_structure": "a calculated one from the Materials Project"}, "values": {"conductivity_W_per_m_K": 0.72, "conductivity_by_axis_W_per_m_K": {"a": 0.7, "b": 0.7, "c": 0.76}, "isotopically_pure_conductivity_W_per_m_K": 0.72, "conductivity_in_100_nm_grains_W_per_m_K": 0.66, "conductivity_by_axis_within_one_100_nm_grain_W_per_m_K": {"a": 0.64, "b": 0.64, "c": 0.7}, "frequency_below_which_heat_is_carried_in_100_nm_grains_cm-1": {"50%": 30, "90%": 297}, "percent_of_heat_by_the_lowest_three_branches_in_100_nm_grains": 62, "lattice_thermal_diffusivity_mm2_per_s": 0.36, "isochoric_heat_capacity_MJ_per_m3_K": 1.99, "heat_carriers": {"median_free_path_nm": 8.4, "median_speed_km_per_s": 1.5, "median_lifetime_ps": 5.0, "percent_of_heat_capacity_that_carries_half_the_heat": 0.64}, "frequency_below_which_heat_is_carried_cm-1": {"50%": 26, "90%": 235}, "percent_of_heat_by_frequency_cm-1": {"0 to 50": 73, "50 to 100": 7, "100 to 150": 3, "150 to 200": 3, "200 to 250": 3, "250 to 300": 1, "300 to 350": 3, "350 to 400": 1, "over 400": 5}, "percent_of_heat_by_branch": {"1": 26, "2": 23, "3": 18, "4": 3, "5": 2, "6": 1, "7 to 60": 26}, "modes_that_carry_the_most_heat": [{"branch": 3, "at": "q = (1/9, 0, 0)", "equivalent_wavevectors": 4, "frequency_cm-1": 20, "speed_km_per_s": 2.8, "lifetime_ps": 12, "percent_of_heat": 5.5}, {"branch": 2, "at": "q = (1/9, 0, 0)", "equivalent_wavevectors": 4, "frequency_cm-1": 14, "speed_km_per_s": 2.2, "lifetime_ps": 16, "percent_of_heat": 4.4}, {"branch": 3, "at": "q = (1/9, 0, 1/5)", "equivalent_wavevectors": 8, "frequency_cm-1": 25, "speed_km_per_s": 2.4, "lifetime_ps": 8.2, "percent_of_heat": 4.3}, {"branch": 2, "at": "q = (1/9, 0, 1/5)", "equivalent_wavevectors": 8, "frequency_cm-1": 17, "speed_km_per_s": 2.0, "lifetime_ps": 12, "percent_of_heat": 4.3}, {"branch": 1, "at": "q = (1/9, 0, 0)", "equivalent_wavevectors": 4, "frequency_cm-1": 13, "speed_km_per_s": 1.9, "lifetime_ps": 19, "percent_of_heat": 3.9}, {"branch": 1, "at": "q = (1/9, 0, 1/5)", "equivalent_wavevectors": 8, "frequency_cm-1": 15, "speed_km_per_s": 1.6, "lifetime_ps": 14, "percent_of_heat": 3.0}, {"branch": 2, "at": "q = (0, 0, 1/5)", "equivalent_wavevectors": 2, "frequency_cm-1": 10, "speed_km_per_s": 1.8, "lifetime_ps": 38, "percent_of_heat": 2.5}, {"branch": 3, "at": "q = (0, 0, 1/5)", "equivalent_wavevectors": 2, "frequency_cm-1": 16, "speed_km_per_s": 2.7, "lifetime_ps": 16, "percent_of_heat": 2.5}], "heat_capacity_weighted_anharmonic_linewidth_percent_of_frequency": 6.8, "cubic_forces_at_classical_thermal_displacements_percent_of_harmonic": 16, "four_phonon_percent_of_heat_carrying_phonons_scattering": 18, "tunnelling_percent_of_conductivity": 41}, "ground_state": {"method": "r²SCAN", "program": "dft", "energy_above_hull_meV_per_atom": 0, "magnetic_order": "none"}, "notes_on_the_results": {"notes": ["The conductivity would be 14% higher without four-phonon scattering, and unchanged in the relaxation-time approximation.", "Our own correction for the longest sound waves, which phono3py's mesh samples poorly, gives 9% of the conductivity.", "The grains' walls are taken to scatter every phonon. The conductivity in grains includes 0.30 W/(m K) of tunnelling, which was calculated again with the walls' scattering added to the modes' widths. The values by axis within one grain include tunnelling.", "Tunnelling isn't calculated again for the mean values without four-phonon scattering and with one isotope of each element, but is held at 0.29 W/(m K).", "By the fitted force constants, the lowest optical mode at Γ is 38 cm⁻¹, moving the atoms mostly perpendicular to c, with 62% of its kinetic energy on Pb, 23% on Te and 15% on O; and the lowest mode of the waves that double the cell, at Z, is 22 cm⁻¹, moving the atoms mostly perpendicular to c, with 51% of its kinetic energy on Pb, 33% on Te and 16% on O. Under 40 cm⁻¹ the fit can be off by tens of cm⁻¹, and can hide a weak instability. A mode can be low because its atoms are heavy, so these shares needn't show which atom is held most loosely.", "At 300 K its phonons are strongly damped. Heat then also shifts their frequencies, which is left out, and can change the value by a third or more.", "A separate calculation of its harmonic spectrum, by frozen waves, found no imaginary mode at its own wavevectors."]}, "run_times": {"this_property": ["Drawing of randomly displaced supercells: 2 s on 4 vCPUs (AMD EPYC).", "r²SCAN single point, 40 runs: from 14 s (60 atoms, 2 k-points) to 37 s (80 atoms, 2 k-points) on 4 vCPUs (AMD EPYC), summing to 16 min.", "r²SCAN single point, 34 runs: from 11 s (100 atoms, 2 k-points) to 48 s (100 atoms, 2×2×2 k-mesh) on 16 vCPUs (AMD EPYC), summing to 9.5 min.", "r²SCAN DFPT permittivity and Born charges with their ground state (20 atoms, 36 k-points, further k-points of its own for the field's response): 1.7 min on 4 vCPUs (Intel Xeon Platinum 8259CL).", "phono3py and FourPhonon, phonon Boltzmann transport with three-phonon scattering and randomly sampled four-phonon processes, after a fit of force constants to given forces (20 atoms, 405 three-phonon q-points): 3.2 min on 16 vCPUs (Intel Xeon).", "Together these used 4.5 vCPU-hours."]}}